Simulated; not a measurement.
{"material": "amorphous SiO₂/largely crystalline HfO₂ with an oxide layer of Ho, at 3.6×10¹⁴ cations/cm²", "family": "thinner and thicker dipole layers between amorphous silica and largely crystalline hafnia", "design": {"dopant": "Ho", "codopant": null, "share": 50, "cations": 4}, "added_cations_1e14_per_cm2": {"Ho": 3.63}, "method": "Learned potentials made this structure. NEP89 quenched the two films, and PET-MAD relaxed them, and then, with every mass set to 25 u, melted the middle of the stack at 5000 K, held it at 3200 K for 4.5 ps, cooled it to 1400 K in 9 ps and then to 100 K, and relaxed it. r²SCAN in our DFT code at 500 eV (PAW, Γ point, dipole correction) then relaxed it for up to 12 steps, towards 0.12 eV/Å. Atoms tagged 0 stayed where the potentials put them, and those tagged 2 moved as one body. The undoped stacks' and crystalline oxides' values were calculated beforehand in our DFT code, with the same PAW files. A threshold shift is the vacuum step of a blank, which is the same stack with a layer of HfO₂, less this stack's. The learned potential is poor for open 4f shells, so it melted Y in place of Ho, and only the DFT relaxation tells the two apart. There Ho is trivalent, with its 4f electrons held in the core, so their levels are left out of the gap. The blank's layer has as many cations as this one. What HSE06 adds to the blank is taken from a blank with eight. No cell was tested for whether bonds still join the silica to the hafnia.", "check_against_measurements": "At this dose the method failed its check. With La, Al and Y, mean shifts from the blank were 0.165 V off, where predicting no shift gives 0.166, though the three came out in the measured order. From the stack with no layer, which wasn't the check's zero, they were 0.05 V off. The measured values were interpolated or scaled from other doses, and the other elements and quantities are unchecked at this one. No measured shift was compared for Ho.", "limits": "There is no silicon channel, gate metal or fixed charge, and the layer was put at the interface by hand. The potentials have no explicit long-range electrostatics. PET-MAD's energies favour large dipoles more than r²SCAN's do, so it probably exaggerates differences between layers. The slab's free faces can set its gap. The melt's height is fixed by an assumed volume for each oxide, which the added thickness mostly repeats.", "note": "This is one small glass. Its step scatters from glass to glass by 0.6 to 1.2 V, depending on the layer, so only the mean of many is a prediction. A state's shares are as our DFT code divides it among the atoms, and another division would give other shares.", "caution": "Some of these results are doubtful; see the notes after them.", "zero_of_the_shifts": "The blank only adds HfO₂ to HfO₂, which should shift nothing, yet its vacuum step lies 0.21 ± 0.05 V from that of the stack with no layer, for an unknown cause. So the zero of these shifts is unsure by about that much, and those from the blank were mostly more negative than the measured ones. This layer's mean shift is negative from the blank and positive from the stack with no layer, so the calculation doesn't show which way it moves a threshold.", "threshold_shift_of_all_cells_V": {"mean": -0.063, "standard_error": 0.062, "cells": 128, "mean_from_the_stack_with_no_layer": 0.15}, "r2SCAN": {"vacuum_step_hafnia_less_silica_eV": -0.94, "slab_gap_eV": 4.143, "highest_filled_state_shares": {"Si": 0.0, "O": 0.93, "Hf": 0.01, "Ho": 0.06}, "lowest_empty_state_shares": {"Si": 0.0, "O": 0.4, "Hf": 0.6, "Ho": 0.0}, "threshold_shift_V": -0.406, "largest_force_left_eV_per_angstrom": 0.099, "dopants": {"Ho": {"effective_coordination_number": 4.39, "oxygen_bond_angstrom": 2.195, "share_of_its_oxygens_on_Si": 0.5, "share_of_its_oxygens_on_Hf": 0.62}}, "Si_O_Si_bridges": 44, "oxygens_on_one_Si": 8, "O_O_bonds": 0}, "structure_from_the_learned_potentials": {"cell_angstrom": [10.5, 10.5, 28.0], "elements": "Si O Si O O Si Si O Si O O O O Si O Si O O O O Si O Si O O Si Si Si O O O O Si O O Si O O O Si O O O Si O Si O O O O O O O Si Si O O O O O O O Si Si Si O Si O O Si O O Hf Hf Hf Hf Hf O O O Hf Hf O Hf Hf O O O O O O Hf O O O O O O Hf Hf O Hf O O O O O O Hf O O O Hf O Hf O Hf Hf O O O O O Hf O Hf O O O O O Hf Hf O Hf Hf O O O O O O O O O Ho Ho O O Ho O O Ho O", "tags": "1111001010010000000001011110000101010010101000101011001100011111111100112221222221112211211212121111121211121212221211212212121212211221211121221111111111", "positions_angstrom": [[7.668, 4.99, 9.029], [6.651, 6.246, 17.156], [3.745, 1.715, 13.948], [0.882, 5.636, 10.766], [0.617, 8.298, 5.795], [5.634, 7.336, 8.475], [8.962, 4.937, 14.207], [6.863, 6.361, 8.925], [0.39, 4.863, 12.094], [8.092, 10.269, 7.871], [0.619, 5.64, 5.931], [4.776, 7.74, 9.814], [3.835, 1.949, 5.305], [0.667, 4.243, 6.761], [4.625, 6.351, 7.649], [8.202, 0.136, 6.277], [4.425, 3.103, 7.546], [7.179, 9.641, 5.465], [0.771, 4.534, 8.359], [8.822, 2.155, 8.505], [4.677, 1.736, 8.384], [3.253, 1.343, 12.422], [8.435, 2.931, 7.138], [2.302, 8.774, 9.743], [7.703, 4.789, 13.072], [3.363, 7.602, 13.74], [4.211, 1.035, 11.152], [1.352, 7.004, 6.391], [7.817, 1.752, 6.154], [5.42, 7.312, 5.303], [9.778, 3.491, 6.438], [9.727, 3.837, 11.593], [3.579, 0.453, 5.948], [2.619, 1.304, 15.02], [2.006, 3.444, 6.328], [3.622, 8.521, 10.681], [9.753, 10.49, 5.796], [1.272, 7.04, 8.024], [3.125, 7.935, 12.108], [5.799, 8.831, 5.87], [4.277, 9.961, 10.905], [2.869, 7.014, 5.842], [3.998, 3.369, 13.861], [7.788, 0.97, 8.92], [6.238, 1.427, 8.708], [0.658, 9.84, 6.293], [7.338, 4.164, 10.418], [2.009, 0.063, 5.738], [9.177, 5.463, 9.162], [0.725, 9.852, 7.902], [8.025, 0.551, 10.431], [9.204, 3.361, 14.46], [3.978, 0.544, 7.526], [3.627, 3.347, 6.15], [2.8, 4.497, 13.913], [10.334, 7.652, 9.652], [5.976, 8.555, 7.462], [4.214, 4.76, 5.552], [7.401, 4.099, 7.661], [2.181, 8.015, 14.836], [7.266, 10.176, 12.758], [3.841, 1.822, 9.784], [8.12, 3.809, 11.797], [0.215, 5.917, 9.277], [7.189, 0.88, 11.776], [4.744, 8.237, 14.207], [0.967, 8.521, 8.908], [1.636, 4.061, 12.79], [4.566, 9.791, 5.387], [4.319, 6.324, 6.047], [7.777, 2.319, 12.385], [3.395, 5.947, 13.669], [6.878, 4.446, 21.165], [9.465, 2.693, 22.264], [4.214, 9.695, 22.256], [2.624, 4.574, 17.248], [9.467, 9.693, 22.261], [8.318, 0.946, 22.689], [5.468, 6.194, 20.68], [2.747, 6.195, 20.876], [1.631, 4.446, 21.168], [5.183, 6.273, 18.56], [5.19, 1.128, 14.316], [10.374, 2.672, 18.558], [9.464, 6.192, 22.263], [5.509, 4.449, 22.64], [3.743, 9.735, 16.933], [1.386, 4.378, 18.936], [0.258, 7.948, 22.63], [2.015, 4.263, 15.295], [8.564, 5.488, 15.656], [1.631, 7.946, 21.16], [9.117, 9.757, 17.064], [8.317, 4.446, 22.692], [4.082, 0.978, 18.735], [0.258, 4.441, 22.637], [1.197, 9.594, 16.897], [0.99, 2.354, 16.946], [2.636, 7.962, 17.048], [2.636, 0.959, 17.226], [3.614, 2.768, 17.1], [6.88, 7.941, 21.161], [4.023, 7.96, 18.676], [2.744, 2.698, 20.88], [6.579, 1.026, 18.919], [3.806, 6.201, 16.903], [6.467, 9.626, 17.01], [0.22, 2.688, 20.681], [5.142, 2.778, 18.518], [7.999, 6.192, 20.87], [6.569, 8.011, 19.035], [5.465, 2.704, 20.68], [6.881, 0.946, 21.162], [2.744, 9.697, 20.868], [0.027, 9.695, 18.567], [5.507, 0.947, 22.628], [7.907, 0.862, 17.362], [5.123, 9.698, 18.549], [8.318, 7.939, 22.689], [9.376, 4.638, 18.563], [7.993, 2.698, 20.875], [3.068, 7.95, 22.687], [1.406, 0.838, 18.967], [4.215, 2.697, 22.266], [1.37, 8.0, 19.002], [1.628, 0.946, 21.162], [9.376, 0.914, 18.898], [3.068, 0.944, 22.687], [9.335, 7.674, 18.334], [0.216, 9.697, 20.676], [5.508, 7.946, 22.633], [7.733, 8.004, 17.138], [7.771, 4.472, 17.336], [3.067, 4.449, 22.697], [4.216, 6.196, 22.266], [0.148, 6.218, 18.629], [5.467, 9.692, 20.673], [6.319, 3.104, 16.777], [6.63, 4.402, 19.041], [4.103, 4.535, 18.791], [0.223, 6.191, 20.683], [8.825, 2.675, 17.183], [0.258, 0.941, 22.635], [7.99, 9.693, 20.879], [7.603, 0.919, 15.395], [6.36, 9.604, 14.585], [10.336, 9.036, 15.106], [5.713, 1.48, 11.486], [1.261, 6.293, 17.017], [0.526, 2.233, 14.776], [10.168, 5.692, 13.349], [10.44, 0.325, 14.276], [6.807, 2.607, 14.586], [8.126, 8.276, 15.214]]}, "structure_after_r2SCAN": {"cell_angstrom": [10.5, 10.5, 28.0], "elements": "Si O Si O O Si Si O Si O O O O Si O Si O O O O Si O Si O O Si Si Si O O O O Si O O Si O O O Si O O O Si O Si O O O O O O O Si Si O O O O O O O Si Si Si O Si O O Si O O Hf Hf Hf Hf Hf O O O Hf Hf O Hf Hf O O O O O O Hf O O O O O O Hf Hf O Hf O O O O O O Hf O O O Hf O Hf O Hf Hf O O O O O Hf O Hf O O O O O Hf Hf O Hf Hf O O O O O O O O O Ho Ho O O Ho O O Ho O", "tags": "1111001010010000000001011110000101010010101000101011001100011111111100112221222221112211211212121111121211121212221211212212121212211221211121221111111111", "positions_angstrom": [[7.74, 5.037, 8.984], [7.049, 6.441, 17.054], [4.072, 1.843, 13.895], [1.061, 5.709, 10.645], [0.617, 8.298, 5.795], [5.634, 7.336, 8.475], [9.258, 5.02, 14.074], [6.863, 6.361, 8.925], [0.637, 4.916, 11.974], [8.092, 10.269, 7.871], [0.619, 5.64, 5.931], [4.805, 7.749, 9.807], [3.835, 1.949, 5.305], [0.667, 4.243, 6.761], [4.625, 6.351, 7.649], [8.202, 0.136, 6.277], [4.425, 3.103, 7.546], [7.179, 9.641, 5.465], [0.771, 4.534, 8.359], [8.822, 2.155, 8.505], [4.677, 1.736, 8.384], [3.484, 1.373, 12.438], [8.435, 2.931, 7.138], [2.368, 8.82, 9.705], [7.968, 4.832, 12.988], [3.636, 7.732, 13.676], [4.374, 1.086, 11.124], [1.352, 7.004, 6.391], [7.817, 1.752, 6.154], [5.42, 7.312, 5.303], [9.778, 3.491, 6.438], [9.971, 3.879, 11.483], [3.579, 0.453, 5.948], [2.962, 1.462, 14.988], [2.006, 3.444, 6.328], [3.698, 8.606, 10.639], [9.753, 10.49, 5.796], [1.272, 7.04, 8.024], [3.243, 8.086, 12.092], [5.799, 8.831, 5.87], [4.405, 10.03, 10.781], [2.869, 7.014, 5.842], [4.291, 3.488, 13.714], [7.788, 0.97, 8.92], [6.238, 1.427, 8.708], [0.658, 9.84, 6.293], [7.53, 4.194, 10.379], [2.009, 0.063, 5.738], [9.225, 5.604, 9.018], [0.725, 9.852, 7.902], [8.126, 0.52, 10.394], [9.543, 3.455, 14.323], [3.978, 0.544, 7.526], [3.627, 3.347, 6.15], [3.098, 4.622, 13.782], [10.382, 7.713, 9.681], [5.976, 8.555, 7.462], [4.214, 4.76, 5.552], [7.401, 4.099, 7.661], [2.486, 8.153, 14.789], [7.484, 10.24, 12.743], [3.896, 1.886, 9.801], [8.366, 3.843, 11.717], [0.284, 5.972, 9.214], [7.358, 0.925, 11.75], [5.028, 8.381, 14.09], [1.001, 8.559, 8.929], [1.916, 4.169, 12.677], [4.566, 9.791, 5.387], [4.319, 6.324, 6.047], [7.994, 2.363, 12.305], [3.69, 6.078, 13.563], [7.27, 4.643, 21.039], [9.857, 2.89, 22.138], [4.607, 9.892, 22.13], [3.015, 4.765, 17.125], [9.859, 9.89, 22.135], [8.71, 1.143, 22.563], [5.861, 6.391, 20.554], [3.139, 6.392, 20.75], [2.023, 4.643, 21.041], [5.57, 6.454, 18.439], [5.519, 1.267, 14.267], [10.744, 2.864, 18.438], [9.856, 6.389, 22.137], [5.901, 4.646, 22.514], [4.133, 9.91, 16.822], [1.772, 4.557, 18.81], [0.65, 8.145, 22.504], [2.35, 4.397, 15.185], [8.881, 5.607, 15.505], [2.023, 8.143, 21.034], [9.503, 9.935, 16.952], [8.709, 4.643, 22.565], [4.466, 1.163, 18.626], [0.65, 4.638, 22.511], [1.573, 9.783, 16.782], [1.342, 2.504, 16.831], [3.011, 8.143, 16.955], [3.014, 1.139, 17.126], [3.992, 2.951, 16.989], [7.272, 8.138, 21.035], [4.413, 8.14, 18.569], [3.136, 2.895, 20.754], [6.964, 1.226, 18.803], [4.2, 6.39, 16.78], [6.847, 9.807, 16.917], [0.612, 2.885, 20.555], [5.522, 2.96, 18.396], [8.391, 6.389, 20.744], [6.96, 8.208, 18.922], [5.858, 2.901, 20.554], [7.274, 1.143, 21.036], [3.136, 9.893, 20.742], [0.418, 9.888, 18.452], [5.899, 1.144, 22.502], [8.291, 1.041, 17.251], [5.499, 9.883, 18.443], [8.71, 8.136, 22.563], [9.761, 4.841, 18.407], [8.386, 2.894, 20.749], [3.46, 8.146, 22.561], [1.792, 1.024, 18.857], [4.607, 2.894, 22.14], [1.771, 8.188, 18.873], [2.021, 1.142, 21.036], [9.762, 1.098, 18.778], [3.46, 1.141, 22.561], [9.746, 7.856, 18.209], [0.609, 9.894, 20.55], [5.901, 8.143, 22.506], [8.124, 8.191, 17.053], [8.144, 4.647, 17.206], [3.459, 4.646, 22.571], [4.608, 6.393, 22.14], [0.545, 6.396, 18.513], [5.859, 9.888, 20.547], [6.692, 3.277, 16.646], [7.011, 4.589, 18.914], [4.482, 4.725, 18.667], [0.616, 6.388, 20.557], [9.195, 2.854, 17.071], [0.65, 1.138, 22.509], [8.383, 9.89, 20.753], [7.955, 1.058, 15.295], [6.65, 9.715, 14.571], [10.676, 9.221, 15.036], [5.885, 1.517, 11.438], [1.657, 6.458, 16.905], [0.881, 2.392, 14.692], [10.43, 5.78, 13.196], [10.809, 0.497, 14.21], [7.144, 2.726, 14.51], [8.477, 8.451, 15.131]]}, "notes_on_the_results": {"known_limit": "Where our DFT code holds a lanthanide's 4f shell in the core, it uses pslibrary's PAW files with an added f projector. That projector was set by agreement with VASP, so a repeat in VASP isn't wholly independent. "}, "run_times": ["melt and quench of 2 cells with the learned potential PET-MAD, 64 runs (154 atoms): 1,901 to 5,498 s each on 4 vCPUs (AMD EPYC, Intel Xeon).", "r²SCAN relaxation in our DFT code, 128 runs (154 atoms): 103 to 530 s each on 16 vCPUs (AMD EPYC, Intel Xeon).", "HSE06 single point in our DFT code, 4 runs (154 atoms): 610 to 1,066 s each on 16 vCPUs (AMD EPYC, Intel Xeon)."]}